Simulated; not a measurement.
{"formula": "C18H14ClP", "space_group": "P-1", "property": "refractive index and optical absorption", "method": {"name": "r²SCAN+rVV10 by independent particles, moved to HSE06's gap, without excitons, local fields, phonons or spin–orbit coupling", "program": "dft", "known_error": "In our tests on three crystals of molecules or rare-gas atoms the refractive index was 6 to 9% too high, partly because their relaxed cells are denser than the measured ones."}, "notes": ["Local fields, which are strong in a molecule or a molecular ion, would lower the index most along its bonds, and can halve the birefringence.", "The onsets rest on HSE06's gap, which is too narrow in such crystals, and leave out excitons, which lower a real edge and so take back much of that error, or reverse it. In our two tests, that gap lay 0.3 and 0.4 eV above the measured edge of absorption.", "Coordinates of k are in the reciprocal axes of the conventional cell.", "The remaining notes are on the crystal's structure and ground state.", "In a crystal of molecules, the gap in r²SCAN+rVV10 was typically 35 to 45% narrower than by G₀W₀ in our tests."], "values": {"refractive_index_at_long_wavelengths": 1.85, "electronic_permittivity": 3.42, "refractive_index_at_589_nm": 1.91, "refractive_index_at_589_nm_by_polarisation": {"at 17° from c": 1.82, "at 29° from a": 1.92, "at 25° from b": 1.98}, "birefringence_at_long_wavelengths": 0.142, "birefringence_at_589_nm": 0.162, "abbe_number": 19, "onset_of_direct_absorption_at_1_per_μm_eV": 4.2, "onset_above_band_gap_eV": 0.03, "onset_of_direct_absorption_at_10_per_μm_eV": 4.26, "direct_absorption_at_589_nm_per_μm": 0, "efficiency_of_an_ideal_solar_cell_0.5_μm_thick_by_direct_absorption_percent": 0.0}, "structure": {"cell": {"a": 8.298, "b": 10.208, "c": 10.25, "alpha": 111.77, "beta": 99.22, "gamma": 111.54}, "sites": [["C", "2i", 0.0054, 0.0285, 0.2533], ["C", "2i", 0.0191, 0.8006, 0.2665], ["C", "2i", 0.0383, 0.0819, 0.6926], ["C", "2i", 0.1045, 0.0202, 0.1559], ["C", "2i", 0.1157, 0.7917, 0.1663], ["C", "2i", 0.1565, 0.9, 0.1102], ["C", "2i", 0.1765, 0.4958, 0.268], ["C", "2i", 0.1766, 0.6361, 0.3626], ["C", "2i", 0.2121, 0.5206, 0.7971], ["C", "2i", 0.2797, 0.6463, 0.7622], ["C", "2i", 0.3042, 0.5412, 0.9354], ["C", "2i", 0.3362, 0.4788, 0.2852], ["C", "2i", 0.3446, 0.7579, 0.4742], ["C", "2i", 0.4344, 0.7889, 0.8633], ["C", "2i", 0.4603, 0.6842, 0.0366], ["C", "2i", 0.5004, 0.6023, 0.3979], ["C", "2i", 0.4741, 0.1921, -0.0007], ["C", "2i", 0.5055, 0.7436, 0.4926], ["H", "2i", 0.0343, 0.8775, 0.7096], ["H", "2i", 0.0494, 0.3993, 0.1791], ["H", "2i", 0.114, 0.0746, 0.6154], ["H", "2i", 0.1415, 0.1073, 0.1153], ["H", "2i", 0.1612, 0.7012, 0.1333], ["H", "2i", 0.2314, 0.8914, 0.0325], ["H", "2i", 0.2119, 0.6311, 0.6538], ["H", "2i", 0.2553, 0.4454, 0.9647], ["H", "2i", 0.3339, 0.3698, 0.2101], ["H", "2i", 0.3518, 0.0814, 0.9208], ["H", "2i", 0.3678, 0.1582, 0.4199], ["H", "2i", 0.3749, 0.4103, 0.5869], ["H", "2i", 0.4845, 0.8842, 0.8336], ["H", "2i", 0.4699, 0.3021, 0.8566], ["P", "2i", 0.0266, 0.3309, 0.6469], ["Cl", "2i", 0.3569, 0.9368, 0.5965]], "relaxed_in": "r²SCAN+rVV10", "starting_structure": "a measured one from the Crystallography Open Database"}, "ground_state": {"method": "r²SCAN+rVV10", "program": "dft", "energy_above_hull_meV_per_atom": 200, "magnetic_order": "none"}, "notes_on_the_results": {"notes": ["Every transition is moved up by 0.77 eV, which makes the least direct gap 4.20 eV, as in HSE06. The band gap in HSE06 is 4.17 eV, and without phonons nothing is absorbed between the two.", "The transition across r²SCAN+rVV10's least direct gap, at the zone-boundary point k = (0.5, 0, 0), is forbidden or nearly so: its Kane energy 2|p|²/m is under 0.01 eV. The first transition at that point whose mean Kane energy is 1 eV or more lies 1.00 eV higher. But absorption is strong just above that gap, so the transition across the least direct gap doesn't describe the edge.", "The polarisations' onsets lie close together: their spread, from where one reaches 1 per μm to where all do, is 0.02 eV.", "Up to 11 eV, the mean ε₂, smoothed by 0.1 eV, has peaks of 2.3 at 4.4 eV and 5.9 at 5.9 eV.", "The remaining notes are on the crystal's structure and ground state.", "Its volume ends 8% smaller than in the measured structure from which it began. The calculation leaves out thermal and zero-point expansion."]}, "run_times": {"this_property": ["HSE06 single point with band energies (68 atoms, 8 k-points, bands at 7 k-points): 47 s on 32 vCPUs (Intel Xeon).", "r²SCAN+rVV10 single point with independent-particle optics (68 atoms, 36 k-points, 266 bands, k·p interpolation between the k-points): 69 s on 16 vCPUs (Intel Xeon).", "r²SCAN+rVV10 single point with independent-particle optics (68 atoms, 36 k-points, 1 k-point for the optics, 96 empty bands): 56 s on 16 vCPUs (Intel Xeon).", "Together these used 58 vCPU-minutes."]}}